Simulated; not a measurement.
{"formula": "GaNbO4", "space_group": "I-4", "property": "refractive index and optical absorption", "method": {"name": "r²SCAN+rVV10 by independent particles, moved to HSE06's gap, without excitons, local fields, phonons or spin–orbit coupling", "program": "dft", "known_error": "In our tests on 54 crystals with direct gaps over 1.2 eV, it missed the refractive index measured below the gap by 3% on average, while Abbe numbers were about a quarter too high, and absorption near the edge was often only half the measured."}, "notes": ["The onsets share the error of HSE06's gap. In our tests on 35 oxides of early transition metals to which it gave over 4 eV, HSE06's gap was always wider than the measured one, mostly an edge of absorption, by 1.0 eV on average.", "The remaining notes are on the crystal's structure and ground state.", "In a wide-gap oxide of Ti, V, Nb, Ta, Mo or W, the gap in r²SCAN+rVV10 is typically 0 to 15% below the measured edge of absorption, by our tests."], "caution": "The crystal's structure or ground state is in some doubt; see the notes after the results.", "structure": {"cell": {"a": 5.783, "c": 8.394}, "sites": [["Ga", "2a", 0, 0, 0], ["Nb", "2c", 0, 0.5, 0.25], ["O", "8g", 0.0657, 0.2484, 0.1245]], "relaxed_in": "r²SCAN+rVV10", "starting_structure": "a calculated one from the Alexandria database"}, "values": {"refractive_index_at_long_wavelengths": 1.58, "electronic_permittivity": 2.49, "refractive_index_at_589_nm": 1.6, "birefringence_at_long_wavelengths": 0.001, "birefringence_at_589_nm": 0.001, "abbe_number": 38, "onset_of_direct_absorption_at_1_per_μm_eV": 6.86, "onset_above_band_gap_eV": 0.24, "onset_of_direct_absorption_at_10_per_μm_eV": 6.9, "direct_absorption_at_589_nm_per_μm": 0, "efficiency_of_an_ideal_solar_cell_0.5_μm_thick_by_direct_absorption_percent": 0.0}, "ground_state": {"method": "r²SCAN+rVV10", "program": "dft", "energy_above_hull_meV_per_atom": 209, "magnetic_order": "none"}, "notes_on_the_results": {"notes": ["Every transition is moved up by 1.12 eV, which makes the least direct gap 6.62 eV, as in HSE06. That is also its band gap.", "The transition across r²SCAN+rVV10's least direct gap, at Γ, is weak: its Kane energy 2|p|²/m is 0.02 eV, as a mean over polarisations (0.03 across c and 0.00 along c). That is summed over the 2 transitions within about 0.03 eV of the lowest. The first transition at that point whose mean Kane energy is 1 eV or more lies 0.56 eV higher.", "Up to 14 eV, the mean ε₂, smoothed, has 5 peaks, of which the lowest in energy and the most prominent are 4.9 at 7.2 eV, 4.3 at 8.9 eV, 2.6 at 10.5 eV and 2.4 at 11.5 eV.", "The remaining notes are on the crystal's structure and ground state.", "The crystal lies 209 meV per atom above another structure of this formula, one built by analogy with a form of InNbO₄, in space group P2/c.", "Another structure of this formula, one from the Materials Project in space group C2/m, lies 188 meV per atom below the crystal."]}, "run_times": {"this_property": ["HSE06 single point with band energies (6 atoms, 4×4×4 k-mesh, bands at 2 k-points): 15 s on 16 vCPUs (AMD EPYC).", "r²SCAN+rVV10 single point with independent-particle optics, 2 runs (6 atoms, 5×5×5 k-mesh): 12 s (1 k-point for the optics, 21 empty bands) and 58 s (32 empty bands) on 4 vCPUs (AMD EPYC).", "Together these used 8.7 vCPU-minutes."]}}